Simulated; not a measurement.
{"step": "CH2CCCH* → CH2CC* + CH*", "face": "Rh(211)", "about": "Part of a network of reactions for the thermal atomic layer deposition of Rh on itself. The slab was cut from the crystal at rev-vdW-DF2's lattice (a = 3.811 Å), and is 8.4 Å thick, with its lowest 50% of atoms held. It has (111) terraces three atoms wide, between (100) steps. In rev-vdW-DF2's tests of this slab with Cl, CO and an adatom, a finer k-mesh than the energies' moved an energy of adsorption by up to 0.02 eV (1.3%), a wider cell (where the site was the same) by 0.006 eV (0.4%), and more held layers by 0.03 eV (1.7%), where the percentages are of those energies' mean size. The clean slab has no moment in rev-vdW-DF2, but r²SCAN+rVV10 has a magnetic state that is 2 meV an atom lower, which isn't used.", "method": "Plane-wave PAW DFT in our DFT code. rev-vdW-DF2 made the structures and vibrations, from starts that learned potentials proposed, and r²SCAN+rVV10, optB88-vdW and RPBE are single points on those structures. optB88-vdW is close kin to rev-vdW-DF2, so their agreement shows little, and RPBE has no dispersion, so it binds large fragments too weakly. A star marks what is adsorbed. Each fragment is alone in its cell on a clean face, where a film that grows is crowded and rough. Energies are electronic, with no zero-point energy unless they say so. The slab is Rh72, with its lowest 36 atoms held, in a cell of 1.07 nm² by 25 Å, with a dipole correction. Its k-mesh is 2×2 shifted for structures and 3×3 for energies, which are extrapolated from a Gaussian smearing of 0.2 eV. Each energy had a search for lower electronic states. rev-vdW-DF2's also tested for a magnet, and the other methods have spin only where it found one. Wavenumbers are with the slab held still, so by the reduced mass the stretch of a bond to one of its atoms is too low, by up to about half where that atom is much the lighter. Reactants and products are each at their lowest found, and apart, from runs that aren't among those timed here. Atoms count as bonded within 1.22 times the sum of their covalent radii plus 0.1 Å, and hollows of different stacking aren't told apart.", "search": "The learned potential PET-MAD began 18 scans and 40 guesses with the bonds half made, and refined the lowest, which it also tried at 24 other places. Another learned potential climbed from 32 copies of the lowest tops. DFT tried 2 of the lowest paths, and a lower one may exist. Moves between sites and conformers are taken to be faster than the step. One calculator jumped between all these structures, which is the likely cause of any warning on its trajectory's energy.", "known_errors": ["Against 15 barriers of small molecules on Ru, Rh, Ir and NiAl, derived from measurements (three are those of functionals that match molecular beams, one of them RPBE), the mean absolute error was 0.41 eV (46% of the mean size) in rev-vdW-DF2, 0.50 (55%) in r²SCAN+rVV10, 0.35 (39%) in optB88-vdW and 0.16 (18%) in RPBE. On average rev-vdW-DF2 put the 7 from the gas 0.56 eV (77%) too low, the 5 splittings on the surface 0.29 eV (31%) too low and the 3 recombinations 0.28 eV (22%) too high. In rev-vdW-DF2, 29 differences between them of over 0.2 eV (0.87 on average) were 58% off, and 86% had the right sign. So rev-vdW-DF2 missed our pass mark (0.2 eV and 25%, with differences under 50% off and 85% right in sign). RPBE met it. Trends between faces are barely tested. No measured case had a halogen, a precursor or a large ligand, or was on Mo or a silicide.", "A random 162 steps were searched again on PET-MAD alone, about three times as hard and from another seed. In rev-vdW-DF2 its top was over 0.1 eV lower (about 14% of a typical barrier) in 24, and that much higher in 11. Only 10 of the lower ones were converged saddles that lead to the products, and those were at most 0.5 eV lower.", "As a test of the program alone, VASP made r²SCAN+rVV10 single points on the same structures for 1099 steps of smaller fragments without spin. Its barriers differed from our DFT code's by a mean 0.004 eV (0.6% of their mean size), and by at most 0.03."], "outcome": "The top is a saddle that was converged on DFT's forces, with a negative curvature along its mode. DFT relaxations from its two sides gave the structures before and after it. Those could stop at 0.05 eV/Å, so either may be a shelf and no true minimum.", "top_above_the_reactants_eV": {"rev-vdW-DF2": 1.15, "r²SCAN+rVV10": 1.18, "optB88-vdW": 1.21, "RPBE": 1.19, "range": "0.06 eV, 5% of their mean size (0.06 eV without RPBE)"}, "reaction_energy_eV": {"rev-vdW-DF2": -0.57, "r²SCAN+rVV10": -0.68, "optB88-vdW": -0.5, "RPBE": -0.62, "range": "0.18 eV, 30% of their mean size (0.18 eV without RPBE)", "signs": "agree"}, "rates": {"about": "By transition-state theory, at kT/h over the highest in free energy of the top and the two sides, with no tunnelling, diffusion or count of equivalent paths. Where two fragments meet, a constant is per site, and is to be multiplied by both coverages. The adsorbate's atoms vibrate harmonically on a rigid slab, with imaginary modes and those under 50 cm⁻¹ raised to that, which understates the entropy of what is loosely bound.", "°C": [200, 300, 400], "forward": {"rev-vdW-DF2_zero_point_change_to_the_top_eV": -0.06, "rev-vdW-DF2_prefactor_over_the_top_at_300_°C_per_s": "7.4e+12", "log10_rate_constant_per_s": {"rev-vdW-DF2": [1.2, 3.3, 4.8], "r²SCAN+rVV10": [0.9, 3.0, 4.5], "optB88-vdW": [0.5, 2.7, 4.3], "RPBE": [0.8, 2.9, 4.5], "range": [0.7, 0.6, 0.5], "range_without_RPBE": [0.7, 0.6, 0.5]}}, "backward": {"rev-vdW-DF2_zero_point_change_to_the_top_eV": -0.01, "rev-vdW-DF2_prefactor_over_the_top_at_300_°C_per_s": "7.4e+12", "log10_rate_constant_per_s": {"rev-vdW-DF2": [-5.3, -2.1, 0.1], "r²SCAN+rVV10": [-6.8, -3.3, -0.9], "optB88-vdW": [-5.2, -2.0, 0.2], "RPBE": [-6.2, -2.9, -0.5], "range": [1.6, 1.3, 1.1], "range_without_RPBE": [1.6, 1.3, 1.1]}}}, "in_rev-vdW-DF2": {"apart": {"CH2CCCH*": "C to 2 Rh (×2); C to 3 Rh; C to 1 Rh", "CH*": "C to 4 Rh", "CH2CC*": "C to 3 Rh; C to 2 Rh; C to 1 Rh"}, "along_the_path": {"before": {"eV_against_the_top_on_the_structures_mesh": -0.64, "parting_C1–C3_Å": 1.44, "bonded": "C to 3 Rh; C to 2 Rh (×2); C to 1 Rh"}, "top": {"eV_against_the_top_on_the_structures_mesh": 0.0, "parting_C1–C3_Å": 1.9, "bonded": "C to 3 Rh; C to 2 Rh (×2); C to 1 Rh"}, "after": {"eV_against_the_top_on_the_structures_mesh": -0.43, "parting_C1–C3_Å": 2.54, "bonded": "C to 3 Rh; C to 4 Rh; C to 2 Rh; C to 1 Rh"}}, "at_the_top": {"bonds_to_the_slab_Å": {"C1–Rh(s)": [1.99, 2.03, 2.08], "C3–Rh(s)": [1.96, 2.01], "C4–Rh(s)": [2.03, 2.11], "C5–Rh(s)": [2.19]}, "own_bonds_Å": {"C1–H2": 1.1, "C1–C3": 1.9, "C3–C4": 1.41, "C4–C5": 1.41, "C5–H6": 1.1, "C5–H7": 1.09}, "bader_charge_e": -0.64, "bader_charges_e": {"C1": -0.35, "H2": 0.11, "C3": -0.22, "C4": -0.2, "C5": -0.08, "H6": 0.06, "H7": 0.05}, "work_function_eV": {"clean": 5.15, "with_it": 4.8}, "d_band_centre_of_the_bonded_atoms_when_clean_eV": -1.78, "largest_move_of_a_slab_atom_Å": 0.16, "wavenumbers_cm-1": "472i 177 239 299 380 391 428 474 540 557 625 677 841 873 968 1034 1351 1418 2969 2997 3083", "structure_Å": "C1 0.00 0.00 0.38; H2 0.17 -0.19 1.46; C3 -1.71 -0.83 0.41; C4 -2.68 0.16 0.62; C5 -3.64 0.35 1.64; H6 -3.51 -0.19 2.59; H7 -4.18 1.29 1.70; Rh(s) -0.69 -0.95 -1.33; Rh(s) -0.36 1.69 -0.60; Rh(s) 1.75 -0.11 -0.63; Rh(s) -2.13 -2.72 0.09; Rh(s) -2.82 0.80 -1.31; Rh(s) -4.35 -1.03 0.10"}}, "run_times": ["a search for a fragment's poses with the learned potential PET-MAD (79 atoms): 886 s on 16 vCPUs (Intel Xeon).", "a search for a step's saddles with the learned potential PET-MAD (79 atoms): 711 s on 16 vCPUs (Intel Xeon).", "rev-vdW-DF2 search for a saddle and its ends in our DFT code, with the learned potential PET-MAD choosing the steps (79 atoms): 568 s on 16 vCPUs (AMD EPYC).", "rev-vdW-DF2 relaxation of a slab in our DFT code (72 atoms): 34 s on 16 vCPUs (AMD EPYC).", "rev-vdW-DF2 single point on a slab in our DFT code, with a search for lower electronic states, 3 runs (72 to 79 atoms): 25 to 363 s each on 16 vCPUs (AMD EPYC).", "r²SCAN+rVV10 single point on a slab in our DFT code, with a search for lower electronic states, 2 runs (72 to 79 atoms): 122 to 181 s each on 16 vCPUs (AMD EPYC).", "optB88-vdW single point on a slab in our DFT code, with a search for lower electronic states, 2 runs (72 to 79 atoms): 38 to 55 s each on 16 vCPUs (AMD EPYC).", "RPBE single point on a slab in our DFT code, with a search for lower electronic states, 2 runs (72 to 79 atoms): 29 to 163 s each on 16 vCPUs (AMD EPYC, Intel Xeon).", "searches for saddles and their ends with a learned potential, and not DFT (79 atoms): 24 s on one shared H100.", "rev-vdW-DF2 force constants of an adsorbate by finite differences in our DFT code, 2 runs (79 atoms): 685 to 977 s each on 16 vCPUs (Intel Xeon)."]}